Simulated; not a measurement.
{"formula": "K3Y3ThTe8", "space_group": "R-3m", "property": "orbital make-up of the electronic states", "method": {"name": "r²SCAN+rVV10, with Löwdin's projections of the states", "program": "our DFT code", "known_error": "In our tests on 61 crystals, our DFT code and VASP agreed within 0.05 eV on a centre and 1 point on a share nine times in ten, but another choice of orbitals often changes a share by 10 to 60% of itself, and typically moves a centre by 0.1 eV, or by 0.3 for an early metal's d and 0.7 for a metal's p."}, "notes": ["Our DFT code projects the states on free atoms' orbitals, made orthogonal by Löwdin's method, and our own script averages over energy, so counts and shares are approximate.", "A shell's centre is the mean energy of the middle 80% of its filled states, over all its element's atoms, and its marks are the means around their 10% and 90% points. Its count includes its share of the bonds, so a formally empty shell has one too.", "Energies are from the valence-band top, and states are counted down to −12 eV, or −17 for K 3p, Y 4d, Th 6d, Te 5s and Te 5p. A shell may have gaps between its marks, so its centre is a mean and needn't be a level. Weight in a distant band can pull a mark far out, and the centre too.", "The shares of the highest filled and the lowest empty state are means over any states that are degenerate with them. Those within 0.3 eV can differ, since a flatter band nearby can outweigh that state.", "In reality the 5f states of Th are much changed by spin–orbit coupling and by correlation, which are left out, so their figures are only a rough guide.", "The rest of the states lies in shells that aren't named, such as most elements' outer s, or in no orbital, as between the atoms. Most metals' empty p shells aren't projected on, so their neighbours' counts and shares take in part of that weight.", "The d shells of Y and Th are wide enough to take in part of the neighbours' states, so their weight in the filled states can be too high.", "The f shell of Th is empty in the free atom, so its count is mixed in from other states, and its weight in the filled states depends much on the projection.", "These states are calculated without spin–orbit coupling, which would split Te 5p, Th 5f and Th 6d.", "The remaining notes are on the crystal's structure and ground state.", "The gap in r²SCAN+rVV10 is typically 20 to 30% too narrow, by our tests.", "With spin–orbit coupling a gap in r²SCAN+rVV10 is usually too narrow, so it needn't be nearer the real one than the gap without."], "structure": {"cell": {"a": 8.898, "c": 24.503}, "sites": [["K", "9d", 0.5, 0, 0.5], ["Y", "9e", 0.5, 0, 0], ["Th", "3a", 0, 0, 0], ["Te", "6c", 0, 0, 0.2629], ["Te", "18h", 0.1636, 0.8364, 0.5953]], "relaxed_in": "r²SCAN+rVV10", "starting_structure": "a calculated one from the Alexandria database"}, "values": {"filled_shells": {"K 3p": {"electrons_per_atom": 6.0, "centre_eV": -13.68, "lower_mark_eV": -13.7, "upper_mark_eV": -13.6}, "Y 4d": {"electrons_per_atom": 1.8, "centre_eV": null, "lower_mark_eV": null, "upper_mark_eV": -1.1}, "Th 6d": {"electrons_per_atom": 2.4, "centre_eV": null, "lower_mark_eV": null, "upper_mark_eV": -1.2}, "Th 5f": {"electrons_per_atom": 0.6, "centre_eV": -0.89, "lower_mark_eV": -3.2, "upper_mark_eV": -0.3}, "Te 5s": {"electrons_per_atom": 1.7, "centre_eV": -10.0, "lower_mark_eV": -10.4, "upper_mark_eV": -9.4}, "Te 5p": {"electrons_per_atom": 4.7, "centre_eV": -1.58, "lower_mark_eV": -2.7, "upper_mark_eV": -0.6}}, "shares_within_0.3_eV_of_the_valence_band_top_percent": {"Te 5p": 88, "Th 5f": 7, "Y 4d": 3, "Th 6d": 1, "the rest": 2}, "shares_within_0.3_eV_of_the_conduction_band_bottom_percent": {"Y 4d": 52, "Th 6d": 25, "Te 5p": 9, "Th 5f": 2, "Te 5s": 1, "the rest": 11}, "shares_of_the_highest_filled_state_percent": {"Te 5p": 90, "Th 5f": 8, "the rest": 1}, "shares_of_the_lowest_empty_state_percent": {"Y 4d": 51, "Th 6d": 28, "Te 5p": 9, "Te 5s": 1, "the rest": 11}}, "ground_state": {"method": "r²SCAN+rVV10", "program": "our DFT code", "energy_above_hull_meV_per_atom": 14, "magnetic_order": "none"}, "notes_on_the_results": {"notes": ["Part of Y 4d lies far down, among the s bands, which pull its lower mark down to −8.4 eV, and can pull its centre too, which comes out at −2.27 eV, so neither is given as a value.", "Part of Th 6d lies far down, among the s bands, which pull its lower mark down to −9.0 eV, and can pull its centre too, which comes out at −2.58 eV, so neither is given as a value.", "The highest energy at which K 3p holds most of the states is −13.62 eV, and the next band begins 2.85 eV above that."]}, "run_times": {"this_property": ["Our DFT code, r²SCAN+rVV10 single point with density of states (15 atoms, 4×4×4 k-mesh, 8×8×8 k-mesh for the density of states): 50 s on 16 vCPUs (Intel Xeon)."]}}